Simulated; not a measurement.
{"material": "amorphous As₃₁Ge₉Te₆₀", "family": "selector and phase-change alloys", "design": {"base": "Te", "second": "Ge", "second_percent": 9, "third": "As", "third_percent": 31, "fourth": null, "fourth_percent": 0}, "nominal_atomic_percent": {"As": 31.0, "Ge": 9.0, "Te": 60.0}, "method": "One cell of this glass, which learned potentials quenched from the melt and DFT then relaxed. One cell's values scatter about the glass's. The melts were cooled under a load, which was chosen to bring six trial glasses near their measured densities. So fast a quench leaves more disorder than a real glass has, and the composition may really crystallise or unmix. VASP then calculated the cells in r²SCAN+rVV10 at one k-point, without spin. A cell counts as relaxed if no force is over 0.15 eV/Å. A learned potential proposes how the ions follow a strain or a field, and directions in which it slides are pinned. That can leave one cell's modulus a fifth too high. The moduli are Voigt's averages, an upper bound. Neighbours are counted within 0.4 Å of the sum of their covalent radii but not across four-membered rings, and their means are over the atoms. The mean bond length averages each kind of bond's median. The formation energy is from the elements' crystals and molecules, whose runs had their own cutoff and k-meshes, with no correction. The electrons' responses are plain r²SCAN's. The spectrum is of independent electrons on a finer mesh, with the empty bands raised by HSE06's shift. Tauc's line is fitted where α is 100,000 to 400,000 per cm. The index is at 1550 nm, from that spectrum alone. The index leaves out the defects' absorption, below the Tauc gap or under 0.25 eV in r²SCAN. A nearly gapless cell's index can be a fifth from the others'.", "check_against_measurements": {"summary": "Against measurements on chalcogenide films and glasses, this method's mean error, and its root-mean-square error in a change, were: density 3% low and 4% (32 cases, and 1 with no value); Young's modulus 14% low and 20% (32 cases); index 7% high and 11% (18 cases); dielectric constant κ 4% high and 24% (8 cases, and 2 with no value); Tauc gap 22% low and 29% (27 cases). Over amorphous materials of all sorts, they were 1% high and 2% for 50 bond lengths, and 1% high and 13% for 53 coordination numbers. Between like materials the Tauc gap did no better than predicting no change. There were too few cases to judge dielectric constant κ. No formation energy or thermal conductivity was compared.", "properties": {"density": {"bar": "met", "least_change_taken_as_resolved": "10%"}, "Young's modulus": {"bar": "missed, with an error in a change of 20%, against a bar of 13% and 44% for predicting no change", "least_change_taken_as_resolved": "22%"}, "refractive index": {"bar": "missed, with an error in a change of 11%, against a bar of 3.5% and 22% for predicting no change", "least_change_taken_as_resolved": "13%"}, "mean bond length": {"bar": "missed, with an error in a change of 2.7% among films, against a bar of 2% and 22% for predicting no change", "least_change_taken_as_resolved": "4%"}, "mean coordination number": {"bar": "missed, with an error in a change of 13% (15% among films), against a bar of 10% and 69% for predicting no change", "least_change_taken_as_resolved": "17%"}}, "failed": {"Tauc gap, between like materials": "an error in a change of 29%, against a bar of 9% and 24% for predicting no change"}}, "atoms_in_the_cell": {"As": 32, "Ge": 9, "Te": 61}, "density_g_per_cm3": 5.347, "youngs_modulus_gpa": 19.577, "mean_coordination": 2.51, "mean_bond_length_angstrom": 2.643, "formation_energy_ev_per_atom": 0.102, "refractive_index": 4.351, "tauc_gap_ev": 0.64, "bulk_modulus_gpa": 17.21, "shear_modulus_gpa": 7.47, "hse06_gap_between_levels_at_gamma_ev": 0.298, "failures": ["It gave no response to a field. Its gap in r²SCAN is under 0.25 eV, which is too narrow for a finite field."], "structure_from_the_learned_potential": {"cubic_cell_side_angstrom": 14.791, "positions_angstrom": {"As": [[5.817, 9.277, 5.104], [11.235, 4.252, 2.544], [12.838, 12.524, 13.585], [13.846, 12.398, 2.319], [14.487, 11.397, 0.194], [3.534, 1.524, 8.939], [9.044, 8.037, 2.753], [7.373, 7.608, 6.098], [5.585, 2.734, 4.006], [12.994, 0.67, 3.067], [13.215, 9.335, 0.586], [3.777, 14.321, 10.378], [0.143, 14.531, 1.793], [12.856, 0.477, 8.842], [7.654, 11.259, 7.516], [2.599, 5.323, 13.803], [8.291, 2.449, 12.347], [13.883, 6.477, 7.035], [4.395, 3.985, 0.106], [11.33, 4.234, 9.579], [9.452, 8.511, 5.16], [13.543, 12.957, 8.277], [14.347, 6.229, 11.452], [0.931, 3.441, 13.969], [3.391, 10.483, 10.316], [0.344, 7.942, 14.667], [6.121, 1.346, 11.875], [7.833, 8.368, 14.316], [3.807, 0.88, 6.531], [9.436, 12.565, 8.725], [5.462, 11.343, 11.381], [11.536, 12.136, 5.166]], "Ge": [[13.735, 8.951, 6.516], [9.451, 10.272, 14.27], [9.261, 2.462, 3.08], [2.586, 8.526, 7.092], [11.487, 11.829, 7.612], [2.114, 4.05, 5.578], [4.372, 2.72, 12.836], [4.762, 10.837, 0.168], [6.641, 13.913, 13.93]], "Te": [[12.094, 9.482, 8.48], [14.413, 12.303, 11.409], [14.529, 3.565, 10.989], [8.449, 11.395, 5.04], [9.215, 12.535, 12.872], [13.491, 5.789, 13.91], [11.426, 3.909, 13.132], [9.401, 5.359, 8.203], [11.639, 0.335, 11.149], [7.841, 0.139, 3.29], [2.22, 12.591, 9.153], [0.211, 0.615, 10.352], [13.881, 13.44, 5.69], [10.819, 6.173, 5.635], [3.447, 4.261, 3.31], [6.021, 2.36, 9.386], [3.751, 4.754, 7.494], [3.452, 4.701, 11.377], [1.051, 10.511, 6.473], [14.118, 0.058, 14.068], [1.974, 8.095, 1.967], [6.695, 5.023, 14.319], [12.746, 2.551, 1.175], [2.38, 1.202, 13.371], [5.893, 0.962, 1.063], [11.488, 13.581, 1.939], [14.592, 9.523, 10.969], [9.704, 2.493, 5.824], [6.061, 13.279, 9.74], [9.527, 10.801, 10.676], [12.298, 6.744, 3.096], [2.945, 10.661, 2.092], [1.335, 6.654, 8.461], [3.681, 13.054, 6.296], [8.952, 0.977, 14.425], [4.664, 9.084, 8.528], [12.089, 6.647, 10.224], [9.079, 0.901, 10.281], [1.821, 9.037, 12.828], [12.421, 3.202, 5.416], [0.76, 3.36, 1.928], [6.412, 8.443, 2.683], [12.555, 9.734, 4.333], [0.096, 5.571, 4.721], [3.746, 7.589, 4.954], [7.363, 4.316, 2.813], [10.092, 5.261, 0.345], [6.407, 5.924, 11.612], [5.181, 12.911, 3.88], [9.446, 14.453, 5.71], [1.332, 1.565, 5.92], [8.188, 8.762, 8.331], [11.739, 9.379, 13.188], [6.205, 3.832, 6.321], [5.279, 8.676, 13.587], [6.887, 11.948, 1.109], [8.869, 7.253, 12.187], [13.534, 3.58, 8.159], [10.079, 10.424, 2.055], [3.629, 14.559, 2.244], [3.911, 12.585, 13.185]]}}, "structure_relaxed_by_dft": {"cubic_cell_side_angstrom": 14.985, "positions_angstrom": {"As": [[5.957, 9.326, 5.327], [11.599, 4.325, 2.66], [12.876, 12.604, 13.947], [14.437, 12.92, 2.46], [14.597, 11.625, 0.393], [3.734, 1.71, 8.949], [9.239, 8.509, 2.921], [7.636, 7.654, 6.168], [5.725, 2.639, 3.773], [13.996, 1.125, 2.947], [13.279, 9.555, 0.899], [4.057, 14.814, 10.607], [0.391, 14.892, 1.228], [12.704, 0.067, 8.876], [7.791, 11.137, 8.013], [2.878, 5.45, 13.653], [8.722, 2.177, 13.202], [14.234, 6.612, 6.837], [4.6, 3.992, 14.698], [11.367, 4.275, 9.801], [9.685, 8.785, 5.358], [13.658, 12.863, 8.4], [14.374, 6.322, 11.752], [1.108, 3.676, 13.962], [3.435, 10.639, 10.304], [0.137, 8.506, 14.586], [6.034, 1.162, 11.671], [7.861, 8.397, 14.778], [4.093, 0.925, 6.604], [9.573, 12.506, 9.041], [5.489, 11.347, 11.52], [11.663, 12.323, 5.316]], "Ge": [[14.013, 9.104, 6.531], [9.489, 10.316, 14.702], [9.477, 1.821, 2.488], [2.65, 8.542, 7.264], [11.56, 11.741, 7.769], [2.596, 4.393, 5.362], [4.398, 2.702, 12.627], [4.664, 11.016, 0.215], [6.361, 14.261, 14.764]], "Te": [[12.199, 9.325, 8.405], [14.581, 12.451, 11.863], [14.711, 3.777, 11.353], [8.094, 11.712, 5.551], [8.806, 12.255, 13.058], [14.027, 6.144, 14.378], [10.97, 3.523, 13.433], [9.547, 5.301, 8.177], [11.759, 14.433, 11.278], [7.847, 0.089, 3.761], [1.683, 13.673, 9.345], [0.194, 1.031, 9.191], [13.763, 13.829, 5.932], [11.007, 6.393, 5.544], [3.946, 4.614, 3.037], [6.241, 2.474, 9.406], [4.425, 4.582, 7.315], [3.731, 4.833, 11.201], [1.139, 10.598, 6.832], [13.777, 0.092, 14.064], [1.837, 7.977, 1.553], [6.853, 5.115, 14.12], [13.38, 3.018, 1.24], [2.233, 1.37, 13.122], [4.796, 0.906, 1.319], [12.128, 14.25, 2.607], [14.795, 9.838, 10.939], [9.883, 2.564, 6.428], [5.806, 13.136, 9.539], [9.53, 10.623, 10.903], [12.514, 6.782, 3.085], [2.841, 10.479, 2.073], [1.293, 6.666, 8.461], [3.043, 13.473, 6.459], [8.991, 0.343, 0.17], [4.709, 8.942, 8.766], [12.002, 6.673, 10.663], [9.348, 0.846, 11.006], [2.268, 9.112, 12.094], [12.46, 3.193, 5.741], [1.466, 3.711, 1.818], [6.593, 8.602, 2.869], [12.841, 10.113, 4.407], [0.391, 5.757, 4.587], [3.749, 7.78, 5.036], [7.619, 3.793, 2.303], [10.265, 5.225, 0.474], [6.529, 6.326, 11.59], [4.873, 12.685, 4.339], [9.27, 14.736, 6.111], [1.87, 1.9, 5.595], [8.383, 8.5, 8.584], [11.772, 9.396, 13.718], [6.582, 4.403, 5.601], [5.392, 8.914, 13.846], [6.661, 12.178, 1.474], [8.999, 7.469, 12.589], [13.596, 3.725, 8.408], [10.109, 10.946, 2.197], [3.191, 14.072, 2.551], [3.967, 12.712, 13.233]]}}, "run_times": ["melt and quench on a learned NEP in LAMMPS, and an anneal on PET-MAD-S 1.6, 6 runs (98 to 102 atoms): 755 to 1,048 s each on 4 vCPUs (AMD EPYC, Intel Xeon).", "r²SCAN+rVV10 relaxation in VASP, 6 runs (98 to 102 atoms): 772 to 2,384 s each on 16 vCPUs (AMD EPYC).", "r²SCAN response to a field in VASP (98 atoms): 8,308 s on 16 vCPUs (AMD EPYC).", "r²SCAN+rVV10 force constants in VASP (98 atoms): 621 s on 16 vCPUs (AMD EPYC).", "r²SCAN+rVV10 elastic constants in VASP, 6 runs (98 to 102 atoms): 860 to 2,041 s each on 16 vCPUs (AMD EPYC, Intel Xeon).", "HSE06 levels in VASP, 4 runs (98 to 102 atoms): 167 to 259 s each on 16 vCPUs (AMD EPYC, Intel Xeon).", "r²SCAN optical spectrum in VASP, 4 runs (98 to 102 atoms): 778 to 1,015 s each on 16 vCPUs (AMD EPYC).", "r²SCAN response to a field in VASP, with no result, 3 runs: 141 to 9,679 s each on 16 vCPUs (AMD EPYC)."]}